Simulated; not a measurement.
{"property": "how strain changes a hop's barrier", "host": "θ-Al2O3", "formula": "Al2O3", "defect": "an interstitial Pd", "symbol": "Pd_i", "method": "Plane-wave PAW DFT, in a supercell of 190 sites with one k-point away from Γ, Gaussian smearing of 0.01 eV and no symmetry, at 0 K and without vibrations, dispersion or spin–orbit coupling. The starts are the lowest form and the highest saddle of the lowest path for long-range travel that a search with elastic bands had found in r²SCAN, without strain and with an older build. r²SCAN relaxed the atoms to 0.005 eV/Å without strain, and to 0.01 at each strain of the series. The saddle, to twice those forces, came from a minimum-mode search that tested its curvature and order once but not its ends, and was mostly followed by relaxations across that mode and our own Newton steps along it. HSE06 and PBEsol each moved the atoms again, without strain. Each method has its own lattice and elastic constants, and its cutoff's middle is 570 eV in r²SCAN, 510 eV in HSE06 and 510 eV in PBEsol. Each relaxed cell was searched for lower electronic states. A strained one starts from the unstrained structure and magnetic order, so another form may come lower under strain. Dipoles come from the stress less the perfect supercell's, averaged over the defect's own symmetry. Charged formation energies have Kumagai and Oba's correction, with r²SCAN's static permittivity and its slope in the strain. Their dipoles take the band edge's own slope, in place of the program's estimated offset. A barrier is a plain difference of energies.", "known_error": "This kind missed its check against measurements. The main methods missed five measured migration volumes, all small, by 93% of their mean size on average. Only one was in a host with a gap, germanium, where r²SCAN has the right sign but over twice the size. No saddle's anisotropy was checked. A migration volume can depend on the supercell's size, mostly in oxides and Ge. In r²SCAN a larger supercell changed 13 of 77 migration volumes by over 10% and 0.5 Å³, with a median of 19% among those. Ten of them were among the 32 in oxides, and two among the five in Ge.", "definitions": "Strain and stress are positive in tension. The conventional cell's a lies along x and its b in the plane of x and y, and tensors are listed as xx, yy, zz, yz, xz and xy. The elastic dipole is minus the formation energy's slope in the strain, with the atoms' chemical potentials fixed. The relaxation volume is that energy's slope in the pressure, where 1 Å³ is 6.24 meV/GPa. It's the crystal's change of volume at a fixed number of sites. An atom's listed neighbours are only its nearest, and may leave out bonds that are over about a tenth longer. A charged defect's values depend on where its electrons go, and have the Fermi level tied to the valence band's top unless they name the conduction band. Where a strain splits either edge, dipoles and slopes take its mean. The barrier is the saddle's energy over the lowest form's, which needn't lie beside it, and leaves out the defect's formation. The migration dipole is the saddle's less the mean over the lowest form's orientations, and a positive migration volume means that pressure raises the barrier. Under biaxial strain the crystal is a film on the named plane with a free face, and under uniaxial stress a bar along the named direction with free sides, both by linear elasticity.", "notes": ["Another form lay within 0.15 eV of the lowest, and could fall below it under strain.", "This charge needn't be the stable one at a given Fermi level.", "The series changes the barrier by more than the margin at which the search met another saddle on this path. No such rival was strained, so at the larger strains this needn't be the barrier to travel.", "Without strain, one such path runs only along one line, or any equivalent one, and the search found none as low that spreads further.", "At a biaxial strain of -2% in r²SCAN, the lowest form may have changed its form, as an atom moved 0.51 Å.", "At a biaxial strain of -1% in r²SCAN, the lowest form may have changed its form, as an atom moved 0.51 Å.", "In r²SCAN the search for lower electronic states lowered the saddle by 0.02 eV, and the values are for that lower state.", "At a biaxial strain of -2% in r²SCAN, the saddle may have changed its form, as an atom moved 0.51 Å and its energy is 19 meV higher than the stresses account for.", "At some strains the program doubted the state or energy of the saddle (lower_energy_magnetic_state).", "The series has no value for the saddle at a biaxial strain of +2%, since its run didn't finish."], "host_crystal": {"space_group": "C2/m", "a_b_c_Å": {"r²SCAN": [11.809, 2.91, 5.621], "HSE06": [11.802, 2.908, 5.615], "PBEsol": [11.814, 2.919, 5.635]}, "β_in_r²SCAN_degrees": 104.1, "volume_per_atom_Å3": {"r²SCAN": 9.37, "HSE06": 9.35, "PBEsol": 9.42}, "bulk_modulus_GPa": {"r²SCAN": 203, "HSE06": 203, "PBEsol": 190}, "elastic_constants_in_r²SCAN_GPa": {"C11": 298, "C12": 123, "C13": 147, "C15": -30, "C22": 428, "C23": 71, "C25": 16, "C33": 444, "C35": 17, "C44": 83, "C46": 23, "C55": 113, "C66": 133}, "band_gap_eV": {"r²SCAN": 5.57, "HSE06": 6.6, "PBEsol": 4.55}, "gap_under_pressure_meV_per_GPa": {"r²SCAN": 44.9, "HSE06": 45.4, "PBEsol": 44.9}}, "lowest_form": {"charge": 2, "net_spin_μB": 0, "structure_in_r²SCAN": {"point_group_within_0.1_Å": "1", "in_words": "One Pd lies between the sites, with 2 O at 1.86 to 1.92 Å and 2 Al at 2.51 to 2.60 Å. One Al lies between the sites, with 4 O at 1.71 to 1.85 Å. One Al lies between the sites, with 6 O at 1.82 to 1.95 Å, 1 Pd at 2.51 Å and 1 Al at 2.51 Å. A site of Al, which in the perfect crystal has 4 neighbours at a mean 1.76 Å, is empty, with 2 O at 1.69 to 1.75 Å, 1 O at 1.99 Å and 1 O at 2.19 Å from its middle. A site of Al, which in the perfect crystal has 4 neighbours at a mean 1.76 Å, is empty, with 1 O at 1.44 Å, 1 O at 1.67 Å, 1 O at 1.82 Å and 1 O at 2.00 Å from its middle. The host's other largest moves are O by 0.40 Å, O by 0.39 Å and O by 0.35 Å.", "nearest_atoms_Å": ["Al 2.31 -0.39 -0.92", "Al 0.04 0.16 -0.01", "Pd -2.29 0.06 0.92", "O 0.70 -1.22 -1.23", "O 0.40 1.46 -1.30", "O -0.35 -1.25 1.25", "O 2.78 0.12 -2.48", "O 1.76 0.12 0.66", "O -0.32 1.47 1.27", "O -1.57 0.05 -0.86", "O 3.92 -1.24 -0.56", "O -2.91 0.07 2.67", "Al -4.69 0.07 1.91"]}, "Bader_charges_and_volumes_in_r²SCAN": "Pd +0.86 e and 13.8 Å³; Al +2.57 e and 3.4 Å³; Al +2.59 e and 2.9 Å³; the perfect host's Al +2.59 e and 3.3 Å³; the perfect host's O -1.73 e and 13.4 Å³", "elastic_dipole_eV": {"r²SCAN": [23.8, 3.0, 31.8, 0.5, -7.0, 3.3], "HSE06": [23.5, 2.9, 31.2, 0.5, -6.5, 3.3], "PBEsol": [20.1, 2.2, 30.8, 0.4, -6.5, 3.8]}, "relaxation_volume_Å3": {"r²SCAN": 15.2, "HSE06": 15.0, "PBEsol": 14.3}, "relaxation_volume_with_the_Fermi_level_at_the_conduction_band_Å3": {"r²SCAN": 29.6, "HSE06": 29.5, "PBEsol": 28.6}}, "saddle": {"charge": 2, "net_spin_μB": 0, "structure_in_r²SCAN": {"point_group_within_0.1_Å": "1", "in_words": "One Pd lies between the sites, with 3 O at 1.99 to 2.07 Å, 1 O at 2.27 Å, 1 Al at 2.38 Å, 2 Al at 2.58 to 2.66 Å and 1 Al at 2.85 Å. One Al lies between the sites, with 4 O at 1.71 to 1.84 Å. A site of Al, which in the perfect crystal has 4 neighbours at a mean 1.76 Å, is empty, with 4 O at 1.83 to 1.97 Å from its middle. The host's other largest moves are O by 0.33 Å and O by 0.32 Å. The largest moments, in μB, are -0.11 on O.", "nearest_atoms_Å": ["Al 1.15 -0.38 -0.25", "Pd -1.18 0.70 -0.10", "O 1.06 -1.83 0.66", "O -0.09 -0.38 -1.49", "O 1.08 1.15 0.62", "O 2.99 -0.34 -0.21", "O -1.47 -0.27 1.63", "O -3.11 1.19 -0.16", "O -0.36 2.44 -1.31", "Al 0.12 2.63 0.43", "Al -3.29 -0.39 1.09", "Al -3.29 1.13 -1.97"]}, "Bader_charges_and_volumes_in_r²SCAN": "Pd +0.75 e and 13.2 Å³; Al +2.57 e and 3.1 Å³", "elastic_dipole_eV": {"r²SCAN": [32.4, 16.2, 22.2, 2.1, -5.2, -2.2], "HSE06": [32.5, 16.3, 21.0, 2.3, -4.5, -2.5], "PBEsol": [27.9, 14.7, 22.1, 3.3, -4.5, -2.6]}, "relaxation_volume_Å3": {"r²SCAN": 19.3, "HSE06": 19.2, "PBEsol": 18.7}, "relaxation_volume_with_the_Fermi_level_at_the_conduction_band_Å3": {"r²SCAN": 33.7, "HSE06": 33.8, "PBEsol": 33.1}}, "hop": {"largest_moves_between_its_ends": "Pd by (-0.6, 0.7, -0.8) Å, Al by (-0.9, 0.5, -0.3) Å and Al by (-0.4, -0.1, 0.9) Å", "barrier_eV": {"r²SCAN": 1.03, "HSE06": 1.14, "PBEsol": 1.05}, "migration_dipole_eV": {"r²SCAN": [8.5, 13.2, -9.7, 2.1, 1.9, -2.2], "HSE06": [9.0, 13.3, -10.2, 2.3, 2.0, -2.5], "PBEsol": [7.8, 12.5, -8.8, 3.3, 2.0, -2.6]}, "migration_volume_Å3": {"r²SCAN": 4.1, "HSE06": 4.2, "PBEsol": 4.4}, "slopes_of_the_barrier": {"meV_per_%_of_biaxial_strain": {"(0 0 1)": {"r²SCAN": -268, "HSE06": -278, "PBEsol": -255}}, "meV_per_%_of_strain_under_uniaxial_stress": {"[1 0 0]": {"r²SCAN": -88, "HSE06": -95, "PBEsol": -84}}}, "classical_rates_with_an_assumed_prefactor_of_1e13_per_s": {"at_400_°C": {"log10_of_hops_per_s": {"r²SCAN": 5.3, "HSE06": 4.5, "PBEsol": 5.2}, "factor_at_1_GPa_of_pressure": {"r²SCAN": 0.65, "HSE06": 0.64, "PBEsol": 0.62}, "range_of_the_methods_in_decades": 0.8}}}, "agreement_of_the_methods": "Each of the defect's volumes and slopes has 3 methods. Of the 7 that aren't close to zero, they agree on every sign, and their range is a median 6% of the largest size.", "series_in_r²SCAN": {"hydrostatic_pressure": {"volume_change_%": [-1.5, 0.0, 1.5], "pressure_GPa": [3.14, 0.0, -2.97], "lowest_form": {"mean_distance_from_Pd_to_its_2_nearest_O_Å": [1.885, 1.892, 1.899]}, "saddle": {"mean_distance_from_Pd_to_its_3_nearest_O_Å": [2.011, 2.022, 2.032]}, "barrier_eV": [1.106, 1.026, 0.952]}, "biaxial_strain_on_(0 0 1)": {"strain_%": [-2.0, -1.0, 0.0, 1.0, 2.0], "stress_GPa": [-8.51, -4.3, 0.0, 4.27, 8.45], "volume_change_per_unit_strain": 1.5, "lowest_form": {"mean_distance_from_Pd_to_its_2_nearest_O_Å": [1.89, 1.892, 1.892, 1.894, 1.896]}, "saddle": {"mean_distance_from_Pd_to_its_3_nearest_O_Å": [1.983, 2.004, 2.022, 2.042, null]}, "barrier_eV": [1.641, 1.35, 1.026, 0.777, null]}, "uniaxial_stress_along_[1 0 0]": {"strain_%": [-1.0, 0.0, 1.0], "stress_GPa": [-2.09, 0.0, 2.14], "volume_change_per_unit_strain": 0.45, "lowest_form": {"mean_distance_from_Pd_to_its_2_nearest_O_Å": [1.893, 1.892, 1.891]}, "saddle": {"mean_distance_from_Pd_to_its_3_nearest_O_Å": [2.02, 2.022, 2.024]}, "barrier_eV": [1.122, 1.026, 0.944]}}, "run_times": ["r²SCAN relaxation and search for lower states of the perfect supercell, in the DFT code (190 atoms): 121 s on 8 vCPUs (AMD EPYC).", "r²SCAN relaxation and search for lower states, in the DFT code (191 atoms): 434 s on 8 vCPUs (AMD EPYC 9755).", "r²SCAN relaxations and searches for lower states under strain of the perfect supercell, in the DFT code, 3 runs (190 atoms): 175 to 450 s each on 8 vCPUs (AMD EPYC).", "r²SCAN relaxations and searches for lower states under strain, in the DFT code (191 atoms): 2,490 s on 8 vCPUs (AMD EPYC 9755).", "r²SCAN saddle search and search for lower states, in the DFT code (191 atoms): 1,999 s on 8 vCPUs (AMD EPYC 9755).", "r²SCAN saddle searches and searches for lower states under strain, in the DFT code (191 atoms): 13,207 s on 8 vCPUs (AMD EPYC 9755).", "HSE06 relaxation and search for lower states of the perfect supercell, in the DFT code (190 atoms): 25 s on one H200.", "HSE06 relaxation and search for lower states, in the DFT code (191 atoms): 35 s on one H100.", "HSE06 saddle search and search for lower states, in the DFT code (191 atoms): 166 s on one H100.", "PBEsol relaxation and search for lower states of the perfect supercell, in the DFT code (190 atoms): 55 s on 8 vCPUs (AMD EPYC).", "PBEsol relaxation and search for lower states, in the DFT code (191 atoms): 172 s on 8 vCPUs (AMD EPYC 9755).", "PBEsol saddle search and search for lower states, in the DFT code (191 atoms): 570 s on 8 vCPUs (AMD EPYC 9755)."]}